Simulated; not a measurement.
{"material": "amorphous Sb₂₉Te₇₁", "family": "selector and phase-change alloys", "design": {"base": "Te", "second": "Sb", "second_percent": 29, "third": null, "third_percent": 0, "fourth": null, "fourth_percent": 0}, "nominal_atomic_percent": {"Sb": 29.0, "Te": 71.0}, "method": "One cell of this glass, which learned potentials quenched from the melt and DFT then relaxed. One cell's values scatter about the glass's. The melts were cooled under a load, which was chosen to bring six trial glasses near their measured densities. So fast a quench leaves more disorder than a real glass has, and the composition may really crystallise or unmix. VASP then calculated the cells in r²SCAN+rVV10 at one k-point, without spin. A cell counts as relaxed if no force is over 0.15 eV/Å. A learned potential proposes how the ions follow a strain or a field, and directions in which it slides are pinned. That can leave one cell's modulus a fifth too high. The moduli are Voigt's averages, an upper bound. Neighbours are counted within 0.4 Å of the sum of their covalent radii but not across four-membered rings, and their means are over the atoms. The mean bond length averages each kind of bond's median. The formation energy is from the elements' crystals and molecules, whose runs had their own cutoff and k-meshes, with no correction. The electrons' responses are plain r²SCAN's. The spectrum is of independent electrons on a finer mesh, with the empty bands raised by HSE06's shift. Tauc's line is fitted where α is 100,000 to 400,000 per cm. The index is at 1550 nm, from that spectrum alone. The index leaves out the defects' absorption, below the Tauc gap or under 0.25 eV in r²SCAN. A nearly gapless cell's index can be a fifth from the others'.", "check_against_measurements": {"summary": "Against measurements on chalcogenide films and glasses, this method's mean error, and its root-mean-square error in a change, were: density 3% low and 4% (32 cases, and 1 with no value); Young's modulus 14% low and 20% (32 cases); index 7% high and 11% (18 cases); dielectric constant κ 4% high and 24% (8 cases, and 2 with no value); Tauc gap 22% low and 29% (27 cases). Over amorphous materials of all sorts, they were 1% high and 2% for 50 bond lengths, and 1% high and 13% for 53 coordination numbers. Between like materials the Tauc gap did no better than predicting no change. There were too few cases to judge dielectric constant κ. No formation energy or thermal conductivity was compared.", "properties": {"density": {"bar": "met", "least_change_taken_as_resolved": "10%"}, "Young's modulus": {"bar": "missed, with an error in a change of 20%, against a bar of 13% and 44% for predicting no change", "least_change_taken_as_resolved": "22%"}, "refractive index": {"bar": "missed, with an error in a change of 11%, against a bar of 3.5% and 22% for predicting no change", "least_change_taken_as_resolved": "13%"}, "mean bond length": {"bar": "missed, with an error in a change of 2.7% among films, against a bar of 2% and 22% for predicting no change", "least_change_taken_as_resolved": "4%"}, "mean coordination number": {"bar": "missed, with an error in a change of 13% (15% among films), against a bar of 10% and 69% for predicting no change", "least_change_taken_as_resolved": "17%"}}, "failed": {"Tauc gap, between like materials": "an error in a change of 29%, against a bar of 9% and 24% for predicting no change"}}, "atoms_in_the_cell": {"Sb": 28, "Te": 69}, "density_g_per_cm3": 5.912, "youngs_modulus_gpa": 21.896, "mean_coordination": 2.474, "mean_bond_length_angstrom": 2.902, "formation_energy_ev_per_atom": 0.026, "bulk_modulus_gpa": 16.53, "shear_modulus_gpa": 8.558, "failures": [], "structure_from_the_learned_potential": {"cubic_cell_side_angstrom": 14.873, "positions_angstrom": {"Sb": [[11.024, 1.77, 0.612], [0.567, 6.575, 4.279], [2.845, 2.927, 14.544], [8.668, 9.029, 3.212], [3.157, 8.133, 9.377], [8.731, 2.986, 3.772], [6.493, 9.855, 7.483], [10.579, 10.718, 14.475], [12.933, 14.816, 11.65], [7.69, 2.209, 9.505], [5.217, 6.886, 4.534], [8.121, 4.005, 13.716], [14.71, 0.91, 2.842], [5.742, 13.949, 7.673], [2.435, 10.342, 5.209], [2.342, 14.738, 10.758], [13.771, 12.04, 3.714], [11.446, 4.914, 6.539], [14.468, 7.057, 11.589], [12.515, 10.902, 11.037], [0.609, 13.344, 0.168], [2.168, 14.296, 5.513], [14.422, 7.129, 7.845], [7.463, 14.507, 1.147], [3.471, 5.891, 12.872], [2.27, 9.948, 12.975], [9.704, 8.526, 9.562], [9.163, 12.582, 9.237]], "Te": [[10.657, 12.942, 12.043], [8.046, 6.002, 10.389], [10.19, 4.471, 11.707], [5.487, 6.807, 8.269], [12.302, 6.356, 9.54], [11.568, 6.313, 4.118], [0.512, 1.333, 14.277], [7.105, 8.681, 0.857], [9.026, 1.073, 13.576], [0.231, 4.824, 1.342], [12.44, 3.132, 13.311], [3.682, 7.02, 2.016], [7.939, 7.025, 13.041], [7.762, 11.056, 14.305], [14.111, 1.909, 8.171], [9.49, 11.771, 2.333], [5.196, 5.38, 0.248], [6.286, 2.188, 1.533], [0.352, 9.453, 10.327], [14.704, 10.877, 6.31], [5.007, 14.74, 4.768], [7.533, 6.244, 2.989], [10.361, 14.774, 7.651], [1.687, 5.72, 10.028], [4.579, 8.395, 11.955], [5.883, 3.871, 11.72], [9.869, 4.26, 1.446], [7.696, 1.446, 6.712], [4.45, 4.015, 8.267], [13.127, 8.349, 5.477], [14.573, 4.599, 6.583], [5.448, 3.162, 5.882], [5.807, 12.845, 2.965], [1.461, 9.047, 2.843], [3.712, 1.222, 1.754], [11.154, 8.756, 12.305], [8.473, 5.376, 6.869], [1.498, 2.198, 4.993], [9.412, 0.292, 3.09], [6.979, 14.495, 10.427], [13.317, 13.995, 8.86], [3.741, 10.727, 0.462], [10.558, 8.198, 1.043], [4.047, 11.475, 8.106], [12.888, 13.834, 1.192], [7.481, 10.182, 10.324], [13.187, 3.321, 2.968], [10.525, 2.04, 9.602], [4.195, 13.186, 14.11], [11.225, 2.424, 5.176], [11.026, 11.415, 4.631], [0.277, 2.116, 10.742], [11.388, 10.671, 8.402], [0.084, 12.914, 12.27], [13.262, 8.869, 1.74], [9.098, 8.066, 6.707], [13.716, 14.475, 5.177], [2.637, 4.425, 3.491], [7.992, 12.148, 6.573], [1.432, 7.452, 14.15], [1.095, 12.963, 8.862], [4.154, 12.252, 11.437], [4.503, 1.623, 12.639], [5.761, 9.64, 4.474], [2.431, 7.593, 6.25], [1.952, 12.842, 3.119], [3.517, 1.016, 8.392], [12.927, 5.555, 14.522], [14.119, 10.461, 14.445]]}}, "structure_relaxed_by_dft": {"cubic_cell_side_angstrom": 15.082, "positions_angstrom": {"Sb": [[11.144, 1.713, 0.545], [0.25, 6.899, 4.324], [3.057, 2.796, 14.512], [8.218, 9.248, 4.1], [2.966, 8.386, 9.455], [8.915, 3.171, 3.718], [6.79, 9.885, 8.133], [10.643, 10.997, 0.197], [13.255, 0.045, 11.356], [8.491, 2.335, 9.982], [4.775, 6.936, 4.485], [8.034, 3.645, 13.952], [15.043, 0.963, 2.768], [6.082, 14.383, 8.073], [2.286, 10.55, 5.183], [2.419, 14.735, 10.76], [13.943, 12.278, 3.775], [11.656, 4.988, 6.477], [14.525, 7.52, 11.956], [12.694, 10.89, 11.723], [0.943, 14.04, 14.893], [2.464, 14.707, 5.643], [14.566, 7.048, 8.252], [7.27, 14.734, 1.304], [3.472, 6.136, 12.837], [2.639, 10.366, 12.907], [10.013, 8.556, 10.051], [9.523, 12.65, 9.534]], "Te": [[11.033, 13.141, 12.292], [7.816, 6.282, 10.996], [10.13, 4.365, 12.049], [5.424, 6.758, 7.742], [12.367, 6.425, 9.906], [11.676, 6.374, 4.075], [0.567, 1.616, 13.956], [7.336, 9.053, 1.329], [8.966, 0.884, 13.909], [0.361, 4.866, 1.215], [12.363, 2.83, 13.171], [3.65, 7.616, 1.803], [7.625, 7.005, 13.763], [7.885, 11.456, 14.91], [14.6, 1.385, 7.708], [9.803, 12.209, 2.714], [5.317, 5.87, 0.015], [6.021, 2.149, 1.886], [0.49, 9.69, 10.258], [14.759, 11.014, 6.261], [5.255, 14.83, 4.977], [7.514, 6.579, 3.356], [10.706, 14.723, 7.622], [1.163, 5.79, 10.36], [4.715, 8.514, 11.825], [6.069, 3.67, 11.698], [10.02, 4.26, 1.314], [7.864, 1.365, 7.024], [4.498, 4.047, 8.271], [13.16, 8.501, 5.33], [14.504, 4.649, 6.615], [5.741, 3.096, 6.033], [5.862, 12.869, 3.178], [1.316, 9.249, 2.834], [3.527, 1.015, 1.544], [10.954, 8.869, 12.75], [8.154, 5.857, 7.621], [1.78, 2.419, 4.99], [9.368, 0.399, 3.119], [7.464, 14.868, 10.708], [13.846, 13.858, 8.576], [3.962, 11.073, 0.224], [10.24, 8.392, 1.262], [4.066, 10.962, 8.492], [13.431, 14.209, 0.97], [7.793, 10.444, 10.779], [13.576, 3.413, 2.759], [11.271, 1.679, 9.454], [4.502, 13.636, 14.103], [11.285, 2.516, 5.158], [11.285, 11.842, 5.028], [0.315, 1.955, 10.374], [11.644, 10.655, 8.857], [0.224, 12.988, 12.388], [13.275, 8.184, 0.911], [9.354, 8.2, 6.966], [13.446, 14.858, 4.781], [2.711, 4.467, 3.257], [8.053, 12.121, 6.931], [1.569, 7.838, 14.112], [1.433, 12.935, 8.735], [4.501, 12.521, 11.44], [4.59, 1.395, 12.579], [5.544, 9.668, 5.043], [2.198, 7.639, 6.311], [1.959, 13.02, 3.363], [3.745, 1.043, 8.502], [13.2, 5.767, 14.479], [14.236, 10.374, 14.385]]}}, "run_times": ["melt and quench on a learned NEP in LAMMPS, and an anneal on PET-MAD-S 1.6, 6 runs (97 to 103 atoms): 599 to 1,339 s each on 4 vCPUs (AMD EPYC, Intel Xeon).", "r²SCAN+rVV10 relaxation in VASP, 6 runs (97 to 103 atoms): 1,219 to 2,333 s each on 16 vCPUs (AMD EPYC, Intel Xeon).", "a step, with no result, 4 runs: 64 to 6,261 s each on 16 vCPUs (AMD EPYC, Intel Xeon).", "r²SCAN+rVV10 elastic constants in VASP, 6 runs (97 to 103 atoms): 1,023 to 2,015 s each on 16 vCPUs (AMD EPYC, Intel Xeon).", "HSE06 levels in VASP, 4 runs (97 to 103 atoms): 208 to 339 s each on 16 vCPUs (AMD EPYC, Intel Xeon).", "r²SCAN optical spectrum in VASP, 4 runs (97 to 103 atoms): 397 to 529 s each on 16 vCPUs (AMD EPYC, Intel Xeon)."]}